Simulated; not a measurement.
{"formula": "Na3LiMn2O6", "space_group": "C2/m", "property": "Bader charges", "method": {"name": "r²SCAN+U (U = 1.7 eV on Mn), with Bader's analysis of the density", "program": "our DFT code", "known_error": "In our tests on over 100 crystals, our DFT code's and VASP's mean charges of an element differed by 0.01 e in the median, and by about 0.3 e at most, in perchlorates, where our DFT code's match a calculation with all the electrons."}, "notes": ["A Bader charge is not an oxidation state: in a salt it's usually smaller, and in an alloy it also counts how the atoms share the space.", "Our own script averages the atoms' charges, and gives any maximum of the density on a bond between two like atoms of a non-metal or metalloid to those atoms.", "The remaining notes are on the crystal's structure and ground state.", "In our tests on oxides, the gap in r²SCAN with a U missed measured ones by 0.5 eV on average, and was about as often too wide as too narrow.", "r²SCAN+U can choose the wrong magnetic order, or give one to a crystal that really has none."], "caution": "The crystal's structure or ground state is in some doubt; see the notes after the results.", "values": {"mean_charges_e": {"Na": 0.86, "Li": 0.9, "Mn": 1.98, "O": -1.24}, "mean_basin_volumes_Å3": {"Na": 7.4, "Li": 2.8, "Mn": 6.8, "O": 13.0}}, "structure": {"cell": {"a": 5.06, "b": 8.767, "c": 5.524, "beta": 107.86}, "sites": [["Na", "2a", 0, 0, 0], ["Na", "4g", 0, 0.3418, 0], ["Li", "2d", 0, 0.5, 0.5], ["Mn", "4h", 0, 0.1671, 0.5], ["O", "4i", 0.2075, 0, 0.6962], ["O", "8j", 0.2458, 0.3202, 0.6974]], "relaxed_in": "r²SCAN+U (U = 1.7 eV on Mn)", "starting_structure": "a calculated one from the Alexandria database"}, "ground_state": {"method": "r²SCAN+U", "program": "our DFT code", "energy_above_hull_meV_per_atom": 0, "magnetic_order": "ferromagnetic", "kind_of_order_is_decided_in_this_method": false}, "notes_on_the_results": {"notes": ["The remaining notes are on the crystal's structure and ground state.", "The magnetic order is undecided, since the lowest states are too close to rank with confidence.", "The gap depends on the order: in r²SCAN+U and on the same k-points, another state, with opposed spins and no net moment, has a gap that is 0.18 eV wider."]}, "run_times": {"this_property": ["Our DFT code, r²SCAN+U single point with Bader charges (12 atoms, 384 k-points, spin-polarised): 17 s on 16 vCPUs (AMD EPYC)."]}}